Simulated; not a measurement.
{"formula": "HgAsBr", "space_group": "P2_1/m", "property": "refractive index and optical absorption", "method": {"name": "r²SCAN+rVV10 by independent particles, moved to HSE06's gap, without excitons, local fields, phonons or spin–orbit coupling", "program": "dft", "known_error": "In our tests on 54 crystals with direct gaps over 1.2 eV, it missed the refractive index measured below the gap by 3% on average, while Abbe numbers were about a quarter too high, and absorption near the edge was often only half the measured."}, "notes": ["Local fields would lower the index and the absorption most for light polarised perpendicular to its chains. If p, d or f levels of Hg form a band edge, spin–orbit coupling mixes them, which can shrink the spread between polarisations.", "The onsets share the error of HSE06's gap. In our tests on 150 semiconductors to which it gave 1 to 4 eV, HSE06 missed the measured gap by 0.3 eV on average, and was up to about 1 eV too narrow in ionic ones.", "Coordinates of k are in the reciprocal axes of the conventional cell.", "The remaining notes are on the crystal's structure and ground state.", "The gap in r²SCAN+rVV10 is typically 20 to 30% too narrow, by our tests."], "caution": "Some of these results are doubtful; see the notes after them.", "structure": {"cell": {"a": 6.418, "b": 3.667, "c": 7.798, "beta": 101.4}, "sites": [["Hg", "2e", 0.2128, 0.25, 0.3376], ["As", "2e", 0.1335, 0.25, 0.0079], ["Br", "2e", 0.7222, 0.25, 0.3912]], "relaxed_in": "r²SCAN+rVV10", "starting_structure": "a calculated one from the Alexandria database"}, "values": {"refractive_index_at_long_wavelengths": 2.63, "electronic_permittivity": 6.91, "refractive_index_at_589_nm": 2.99, "refractive_index_at_589_nm_by_polarisation": {"at 7° from a": 2.47, "along b": 2.89, "nearly perpendicular to the ab plane": 3.52}, "birefringence_at_long_wavelengths": 0.623, "birefringence_at_589_nm": 1.056, "abbe_number": null, "onset_of_direct_absorption_at_1_per_μm_eV": 2.02, "onset_above_band_gap_eV": 0.21, "onset_of_direct_absorption_at_10_per_μm_eV": 2.89, "direct_absorption_at_589_nm_per_μm": 1.7, "efficiency_of_an_ideal_solar_cell_0.5_μm_thick_by_direct_absorption_percent": 18.6}, "ground_state": {"method": "r²SCAN+rVV10", "program": "dft", "energy_above_hull_meV_per_atom": 60, "magnetic_order": "none"}, "notes_on_the_results": {"notes": ["Every transition is moved up by 0.40 eV, which makes the least direct gap 1.99 eV, as in HSE06. The band gap in HSE06 is 1.81 eV, and without phonons nothing is absorbed between the two.", "The transition across r²SCAN+rVV10's least direct gap, at a point near k = (0.37, 0, 0.02), is allowed: its Kane energy 2|p|²/m is 1.16 eV, as a mean over polarisations.", "Some polarisation reaches 1 per μm at 1.99 eV, and at 2.85 eV all of them do, a spread of 0.85 eV. The first polarisation lies nearly perpendicular to the ab plane and the last along b, 90° apart.", "Up to 9 eV, the mean ε₂, smoothed by 0.1 eV, has a peak of 11 at 4.1 eV.", "Light of 589 nm lies above the direct gap, so the index there is the real part of a complex one, which we haven't tested and which can change fast with the wavelength. The mean index rises by 0.2669 from 656 to 486 nm, for an Abbe number of 7.5, which doesn't count, since the crystal absorbs at or near those wavelengths.", "Sunlight (AM1.5G) offers 19.4 mA/cm² above the band gap of 1.81 eV, of which a film 500 nm thick on a mirror, with no reflection at its front, absorbs 13.5 by direct transitions. With only the radiative loss of a perfect absorber with that gap, a film's efficiency would be 18.6%."]}, "run_times": {"this_property": ["HSE06 single point with band energies (6 atoms, 80 k-points, bands at 5 k-points): 32 s on 16 vCPUs (Intel Xeon).", "r²SCAN+rVV10 single point with independent-particle optics (6 atoms, 96 k-points, 48-point k-mesh for the optics, 75 bands, k·p interpolation between the k-points): 49 s on 4 vCPUs (Intel Xeon).", "r²SCAN+rVV10 single point with independent-particle optics (6 atoms, 96 k-points, 1 k-point for the optics, 12 empty bands): 21 s on 4 vCPUs (Intel Xeon).", "Together these used 13 vCPU-minutes."]}}